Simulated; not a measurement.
{"fragment": "cyclo[C(CH2CH3)CH2CH2CH2CH2CH]", "formula": "C8H14", "face": "Ru(10-15)", "about": "Part of a network of reactions for the thermal atomic layer deposition of Ru on itself. The slab was cut from the crystal at rev-vdW-DF2's lattice (a = 2.711, c = 4.276 Å), and is 7.2 Å thick, with its lowest 50% of atoms held. It has narrow (0001) terraces, between steps of both close-packed sorts. In rev-vdW-DF2's tests of this slab with Cl, CO and an adatom, a finer k-mesh than the energies' moved an energy of adsorption by up to 0.01 eV (0.6%), a wider cell (where the site was the same) by 0.01 eV (0.6%), and more held layers by 0.13 eV (7.0%), where the percentages are of those energies' mean size.", "method": "Plane-wave PAW DFT. rev-vdW-DF2 made the structures and vibrations, from starts that learned potentials proposed, and r²SCAN+rVV10, optB88-vdW and RPBE are single points on those structures. optB88-vdW is close kin to rev-vdW-DF2, so their agreement shows little, and RPBE has no dispersion, so it binds large fragments too weakly. A star marks what is adsorbed. Each fragment is alone in its cell on a clean face, where a film that grows is crowded and rough. Energies are electronic, with no zero-point energy unless they say so. The slab is Ru80, with its lowest 40 atoms held, in a cell of 1.35 nm² by 25 Å, with a dipole correction. Its k-mesh is 2×2 shifted for structures and 3×3 for energies, which are extrapolated from a Gaussian smearing of 0.2 eV. Each energy had a search for lower electronic states. rev-vdW-DF2's also tested for a magnet, and the other methods have spin only where it found one. Free molecules and solids were relaxed in rev-vdW-DF2 too, in cells and meshes of their own, and each method has one cutoff for them and the slab. Atoms count as bonded within 1.22 times the sum of their covalent radii plus 0.1 Å, and hollows of different stacking aren't told apart. Wavenumbers are with the slab held still, so by the reduced mass the stretch of a bond to one of its atoms is too low, by up to about half where that atom is much the lighter.", "search": "The learned potential PET-MAD relaxed 112 starts, which were made by docking it at random sites. It then tried 96 changes to the lowest. Another learned potential relaxed 144 more starts. DFT relaxed 5 of the proposed structures.", "known_errors": ["Against 9 binding energies of H, O and small molecules on Ru, Rh and Ir, derived from measurements, the mean absolute error was 0.33 eV (29% of the mean size) in rev-vdW-DF2, 0.49 (43%) in r²SCAN+rVV10, 0.33 (29%) in optB88-vdW and 0.29 (25%) in RPBE. In rev-vdW-DF2, all of them were too strong. RPBE's error is mostly that of NH₃ and two alkanes, which it binds too weakly or not at all. In rev-vdW-DF2, 7 differences between them of over 0.2 eV (0.61 on average) were 25% off, and 100% had the right sign. So rev-vdW-DF2 missed our pass mark (0.2 eV and 25%, with differences under 50% off and 85% right in sign). Trends between faces are barely tested. No measured case had a halogen, a precursor or a large ligand, or was on Mo or a compound.", "A random 75 early fragments were searched again, about three times as hard and from another seed. In rev-vdW-DF2 that found a state over 0.1 eV lower (3% of a mean formation energy) in 6 of them, by at most 0.8 eV. The larger ones among them had had about 50 to 65 starts on PET-MAD, where later ones have 112."], "first_starts_that_became_something_else_on_PET-MAD": {"cyclo[C(CH2CH3)CCH2CH2CH2CH2]* + H*": 1}, "adsorption_energy_eV": {"reaction": "cyclo[C(CH2CH3)CH2CH2CH2CH2CH](g) → cyclo[C(CH2CH3)CH2CH2CH2CH2CH]*", "rev-vdW-DF2": -2.13, "r²SCAN+rVV10": -2.56, "optB88-vdW": -2.06, "RPBE": -0.34, "range": "2.22 eV, 125% of their mean size (0.50 eV without RPBE)", "signs": "agree"}, "formation_energy_eV": {"reaction": "8 CH4(g) → cyclo[C(CH2CH3)CH2CH2CH2CH2CH]* + 9 H2(g)", "rev-vdW-DF2": 4.2, "r²SCAN+rVV10": 4.63, "optB88-vdW": 4.26, "RPBE": 7.16, "range": "2.96 eV, 58% of their mean size (0.43 eV without RPBE)", "signs": "agree"}, "desorption": {"about": "Whole, by detailed balance with an ideal gas, assuming that every collision sticks with no barrier, on 15 sites a nm². It may react sooner. The adsorbate's atoms vibrate harmonically on a rigid slab, with imaginary modes and those under 50 cm⁻¹ raised to that, which understates the entropy of what is loosely bound.", "°C": [200, 300, 400], "rev-vdW-DF2_zero_point_change_on_adsorbing_eV": -0.1, "free_energy_of_adsorption_at_10_Pa_eV": {"rev-vdW-DF2": [-0.81, -0.52, -0.23], "r²SCAN+rVV10": [-1.23, -0.94, -0.65], "optB88-vdW": [-0.74, -0.45, -0.16]}, "log10_rate_constant_per_s": {"rev-vdW-DF2": [-4.7, -0.7, 2.1], "r²SCAN+rVV10": [-9.2, -4.4, -1.1], "optB88-vdW": [-4.0, -0.1, 2.6], "range": [5.2, 4.3, 3.7]}, "unbound_at_this_structure_or_too_weakly_bound_for_a_rate_in": ["RPBE"]}, "in_rev-vdW-DF2": {"bonded": "H to 1 Ru (×2); C to 1 Ru (×2); C to 2 Ru", "bonds_to_the_slab_Å": {"H2–Ru(s)": [2.01], "C8–Ru(s)": [2.14], "C9–Ru(s)": [2.35, 2.44], "C11–Ru(s)": [2.38], "H13–Ru(s)": [1.8]}, "own_bonds_Å": {"C1–C5": 1.53, "C5–C8": 1.53, "C8–C9": 1.46, "C9–C11": 1.5, "C11–H13": 1.21, "C11–C14": 1.53, "C14–C17": 1.52, "C8–C20": 1.53, "C17–C20": 1.52}, "bader_charge_e": -0.19, "bader_charges_e": {"C1": -0.06, "C5": 0.06, "C8": -0.12, "C9": -0.18, "C11": -0.05, "C14": 0.06, "C17": 0.04, "C20": 0.04}, "work_function_eV": {"clean": 4.87, "with_it": 4.01}, "d_band_centre_of_the_bonded_atoms_when_clean_eV": -1.32, "largest_move_of_a_slab_atom_Å": 0.06, "wavenumbers_cm-1": "38 58 79 121 138 150 185 239 264 303 320 350 397 445 471 496 611 704 722 760 830 849 856 907 918 966 987 1015 1034 1051 1077 1113 1117 1144 1179 1207 1238 1253 1265 1282 1296 1313 1327 1330 1363 1398 1404 1409 1416 1432 1488 1651 1787 2536 2804 2850 2860 2875 2920 2942 2943 2964 2966 2969 2983 3025", "poses_and_their_eV_above_it_on_the_structures_mesh": [["H to 1 Ru (×2); C to 1 Ru (×2); C to 2 Ru", 0.0], ["C to 1 Ru (×2); C to 2 Ru; H to 1 Ru", 0.09], ["C to 1 Ru (×2); C to 2 Ru; H to 1 Ru", 0.25], ["C to 1 Ru; C to 2 Ru; H to 1 Ru", 0.26], ["C to 1 Ru; C to 2 Ru", 0.27]], "structure_Å": "C1 0.00 0.00 2.24; H2 -0.47 -0.38 1.28; H3 -0.38 -0.72 2.98; H4 1.11 -0.11 2.25; C5 -0.46 1.43 2.50; H6 -0.61 1.57 3.59; H7 -1.45 1.59 2.03; C8 0.51 2.52 2.03; C9 -0.10 3.82 1.77; H10 -1.20 3.81 1.72; C11 0.48 5.10 2.29; H12 -0.30 5.68 2.80; H13 0.83 5.94 1.49; C14 1.75 4.96 3.14; H15 1.43 4.77 4.19; H16 2.31 5.91 3.14; C17 2.62 3.81 2.67; H18 3.54 3.75 3.28; H19 2.96 3.99 1.63; C20 1.85 2.49 2.75; H21 1.65 2.28 3.82; H22 2.48 1.66 2.38; Ru(s) 0.98 -0.23 -0.12; Ru(s) 0.70 2.47 -0.10; Ru(s) 0.39 5.18 -0.09"}, "run_times": ["a search for a fragment's poses with the learned potential PET-MAD (102 atoms): 765 s on 16 vCPUs (AMD EPYC).", "relaxations with a learned potential, and not DFT (102 atoms): 34 s on one shared H100.", "rev-vdW-DF2 relaxation of a slab, 6 runs (80 to 102 atoms): 45 to 483 s each on 16 vCPUs (AMD EPYC, Intel Xeon).", "rev-vdW-DF2 single point on a slab, with a search for lower electronic states, 3 runs (80 to 102 atoms): 31 to 699 s each on 16 vCPUs (AMD EPYC, Intel Xeon).", "r²SCAN+rVV10 single point on a slab, with a search for lower electronic states, 2 runs (80 to 102 atoms): 170 to 864 s each on 16 vCPUs (AMD EPYC, Intel Xeon).", "optB88-vdW single point on a slab, with a search for lower electronic states, 2 runs (80 to 102 atoms): 45 to 113 s each on 16 vCPUs (AMD EPYC).", "RPBE single point on a slab, with a search for lower electronic states, 2 runs (80 to 102 atoms): 39 to 75 s each on 16 vCPUs (AMD EPYC).", "rev-vdW-DF2 force constants of an adsorbate by finite differences in the DFT code, 4 runs (102 atoms): 1,035 to 1,766 s each on 16 vCPUs (AMD EPYC, Intel Xeon)."]}